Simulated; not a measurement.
{"formula": "Ba2BiFeSe5", "space_group": "Pnma", "property": "effective masses", "method": {"name": "r²SCAN+rVV10 without spin–orbit coupling or phonons, as the bare bands' conductivity masses, averaged over each edge's carriers at 300 K", "program": "The DFT code and BoltzTraP2 26.3.1", "known_error": "We have no test on magnets or on bands as narrow as its electrons' and holes', whose masses depend strongly on the functional, and whose real carriers often hop as small polarons."}, "notes": ["A carrier's mass is the harmonic mean over directions.", "The distance to the next band is the least at one k-point, among the states within 0.1 eV of the edge.", "The masses are averaged over magnetic domains.", "Spin–orbit coupling on its heavy atoms can change the masses markedly.", "The moments are held in their order, which a real crystal may have lost at 300 K. Another order, even of nearly the same energy, can halve or double a heavy mass.", "The remaining notes are on the crystal's structure and ground state.", "Without a U, the gap in r²SCAN+rVV10 of a compound with moments on an open d shell can be several times too narrow.", "r²SCAN+rVV10 can choose the wrong magnetic order, or give one to a crystal that really has none."], "structure": {"cell": {"a": 12.631, "b": 9.175, "c": 9.185}, "sites": [["Ba", "8d", 0.1761, 0.0089, 0.1157], ["Bi", "4c", 0.4793, 0.25, 0.9724], ["Fe", "4c", 0.4022, 0.25, 0.3293], ["Se", "4c", 0.0052, 0.25, 0.961], ["Se", "4c", 0.2199, 0.25, 0.3857], ["Se", "4c", 0.2802, 0.25, 0.8709], ["Se", "8d", 0.0585, 0.5386, 0.6851]], "relaxed_in": "r²SCAN+rVV10", "starting_structure": "a calculated one from the Materials Cloud three-dimensional crystals database, as copied in the data set Massive Atomic Diversity"}, "values": {"electron_mass_mₑ": 3.9, "electron_masses_by_direction_mₑ": {"along b": 1.9, "along c": 6.2, "along a": 16}, "electron_density_of_states_mass_mₑ": 3.2, "effective_density_of_conduction_states_at_300_K_per_cm3": 1.4e+20, "distance_to_the_next_conduction_band_of_its_spin_eV": 0.0, "hole_mass_mₑ": 10, "hole_masses_by_direction_mₑ": {"along a": 6.8, "along b": 12, "along c": 15}, "hole_density_of_states_mass_mₑ": 8.3, "effective_density_of_valence_states_at_300_K_per_cm3": 6e+20, "distance_to_the_next_valence_band_of_its_spin_eV": 0.0}, "ground_state": {"method": "r²SCAN+rVV10", "program": "dft", "energy_above_hull_meV_per_atom": 0, "magnetic_order": "antiferromagnetic"}, "notes_on_the_results": {"notes": ["The magnetic cell is twice as large as the crystal's primitive cell. That folds the bands, so the next band can be the same one, brought from another wavevector."]}, "run_times": {"this_property": ["r²SCAN+rVV10 single point with band energies, 12 runs (72 atoms, 16 k-points, spin-polarised): from 1.7 min (bands at 1 k-point) to 47 min (bands at 108 k-points) on 16 vCPUs, summing to 2.6 h.", "BoltzTraP2, band interpolation and Boltzmann transport (72 atoms, 56 bands, 276 irreducible k-points): 10 s on 4 vCPUs (Intel Xeon).", "Together these used 42 vCPU-hours."]}}